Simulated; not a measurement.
{"material": "Fm-3m Co₂MnSi(110) on Cmcm NiB(111)", "family": "joints between two conductors", "design": {"substrate": "NiB", "film": "Co2MnSi", "fit": 1}, "method": "One abrupt interface between two stoichiometric slabs in vacuum, at 0 K, with the film strained to the substrate. Indices are on the axes of each space group's standard setting. Each crystal was relaxed beforehand in r²SCAN+rVV10 in VASP. The learned potential PET-MAD ranked its faces and endings, and with D3 chose the arrangement, and but for magnetic metals and some other magnets set the film's thinning and inner displacements and each slab's far face, which DFT holds as they are. r²SCAN+rVV10 in our DFT code (PAW, 480 eV, dipole correction) relaxed up to 6 Å on each side of the interface, and the same atoms of each slab alone, for up to three pairs of endings. The values are those of the pair with the highest work of separation less the cost of its two cuts, which is the potential's less what the bare slabs gain in DFT.", "check_against_measurements": {"summary": "The works were compared with published values for 30 pairs. The 6 pairs of solid elements, whose values rest on estimated surface energies, were 0.27 J/m² off (root mean square), but the 24 of a metal on a carbide, nitride or boride, mostly measured as liquid drops and then raised by 28% (the median by which the solid metals' calculated surface energies exceed their liquids' measured surface tensions), were 1.3 J/m² too high on average, and their differences hardly beat predicting none (1.15 against 1.26 J/m²). The work functions of 41 faces, nearly all of elements, were 0.31 eV off, and 0.11 eV too low on average. Works between other compounds, and the distance, are unchecked. About a fifth of the library was added after this comparison: most of its magnets, ordered alloys and semimetals, every crystal of over 24 atoms, and those with Pr, Nd or a noble gas.", "properties": {"work of separation": {"bar": "missed, with an error in a change of 1.18 J/m², against a bar of 0.45 and 1.44 for predicting no change", "least_change_taken_as_resolved": "1.45 J/m²"}, "contact potential": {"bar": "missed, with an error in a change of 0.41 eV, against a bar of 0.30 and 0.82 for predicting no change", "least_change_taken_as_resolved": "0.45 eV"}}}, "warnings": ["Nothing tests how far the two crystals would react in time, or whether this interface could be grown. Other faces, endings or oxygen contents can give very different values."], "caution": "Some of these results are doubtful; see the notes after them.", "substrate": {"formula": "NiB", "space_group": "Cmcm", "lattice_lengths_A": [2.908, 7.304, 2.959], "face": "(111)", "cells_in_the_ending": 1, "outer_planes_before_relaxing": "NiB, NiB at 0.6 Å, NiB at 2.1 Å, NiB at 2.6 Å", "on_the_relaxed_bare_face": "each element's outermost atom lies at a depth of 0.0 Å for B and 0.2 Å for Ni", "bare_work_function_eV": 5.35}, "film": {"formula": "Co2MnSi", "space_group": "Fm-3m", "lattice_lengths_A": [5.573, 5.573, 5.573], "face": "(110)", "cells_in_the_ending": 1, "outer_planes_before_relaxing": "Co₂MnSi, Co₂MnSi at 2.0 Å", "on_the_relaxed_bare_face": "each element's outermost atom lies at a depth of 0.0 Å for Mn, 0.1 Å for Co and 0.2 Å for Si", "note": "The lattice lengths are the unstrained crystal's, and the bare levels the strained film's.", "bare_work_function_eV": 4.78}, "fit": "3 cells of Co₂MnSi(110) on 4 of NiB(111), with [1-10] along [1-10], in 63.0 Å² and 168 atoms; the film is strained by +0.1% and −4.4% in the plane and +2.4% along its normal", "values": {"work_of_separation_J_per_m2": 3.68, "shortest_distance_across_A": 1.98, "contact_potential_eV": -0.57}, "standard_errors": {}, "definitions": {"work_of_separation_J_per_m2": "The energy to part the interface into two relaxed slabs, with the film still strained.", "shortest_distance_across_A": "The shortest distance between an atom of the substrate and one of the film.", "contact_potential_eV": "The film's work function less the substrate's, on the bare faces that join."}, "search": ["the learned potential PET-MAD, with D3's dispersion, relaxed 32 placings, and has a work of separation of 3.59 J/m² for this one", "NiB ends, before relaxing and in one cell of its face, in NiB, NiB at 0.6 Å, NiB at 2.1 Å, NiB at 2.6 Å", "Co₂MnSi ends, before relaxing and in one cell of its face, in Co₂MnSi, Co₂MnSi at 2.0 Å", "the potential has no spin, and was given Ni in place of Co", "in the search, ferromagnetic Co₂MnSi kept its bulk's structure throughout"], "other_endings": [], "bonding": "shortest distance across 1.98 Å (Co–B, the film's atom first); contacts within 1.17 times their covalent radii and 0.7 Å of both atoms' shortest: Co–B 9.5 per nm² at 1.98–2.28 Å, Mn–B 7.9 per nm² at 2.02–2.30 Å, Si–Ni 6.3 per nm² at 2.29–2.60 Å, Co–Ni 11.1 per nm² at 2.38–2.67 Å, Mn–Ni 7.9 per nm² at 2.43–2.81 Å", "structure": {"cell_A": [[3.931, 0.0, 0.0], [0.372, 16.027, 0.0], [0.0, 0.0, 35.84]], "symbols": "B Ni Ni B B Ni Ni B B Ni Ni B B Ni Ni B B Ni Ni B B Ni Ni B B Ni Ni B B Ni Ni B B Ni Ni B B Ni Ni B B Ni Ni B B Ni Ni B B Ni Ni B B Ni Ni B B Ni Ni B B Ni Ni B B Ni Ni B B Ni Ni B B Ni Ni B B Ni Ni B B Ni Ni B B Ni Ni B B Ni Ni B B Ni Ni B Co Co Mn Si Co Co Mn Si Co Co Mn Si Co Co Mn Si Co Co Mn Si Co Co Mn Si Co Co Mn Si Co Co Mn Si Co Co Mn Si Co Co Mn Si Co Co Mn Si Co Co Mn Si Co Co Mn Si Co Co Mn Si Co Co Mn Si Co Co Mn Si Co Co Mn Si Co Co Mn Si", "substrate_atoms": 96, "positions_from_the_learned_potential_A": [[0.74, 1.62, 6.7], [0.81, 3.68, 6.88], [2.76, 2.09, 7.18], [1.71, 0.25, 7.15], [1.87, 3.42, 8.58], [0.8, 1.53, 8.82], [3.83, 3.93, 9.22], [2.79, 2.07, 9.33], [1.86, 1.22, 10.62], [1.87, 3.36, 10.75], [3.85, 1.73, 11.18], [3.86, 3.88, 11.33], [2.93, 3.04, 12.6], [1.86, 1.18, 12.76], [0.98, 3.57, 13.13], [3.87, 1.69, 13.31], [2.97, 0.86, 14.59], [2.94, 3.0, 14.66], [1.04, 1.39, 15.13], [0.95, 3.5, 15.25], [3.9, 2.69, 17.43], [3.08, 0.87, 16.65], [1.94, 3.25, 16.91], [1.16, 1.35, 17.18], [1.81, 5.63, 6.7], [1.89, 7.69, 6.88], [3.84, 6.1, 7.18], [2.79, 4.25, 7.15], [2.95, 7.43, 8.58], [1.88, 5.54, 8.82], [0.97, 7.94, 9.22], [3.87, 6.08, 9.33], [2.93, 5.23, 10.62], [2.94, 7.37, 10.75], [1.0, 5.74, 11.18], [1.0, 7.89, 11.33], [4.01, 7.04, 12.6], [2.93, 5.18, 12.76], [2.06, 7.56, 13.17], [0.99, 5.7, 13.34], [3.95, 4.84, 14.61], [4.0, 6.98, 14.72], [2.0, 5.38, 15.2], [2.03, 7.5, 15.33], [1.05, 6.68, 16.68], [3.91, 4.74, 16.77], [3.07, 7.12, 17.02], [1.89, 5.34, 17.37], [2.89, 9.63, 6.7], [2.96, 11.7, 6.88], [0.98, 10.1, 7.18], [3.86, 8.26, 7.15], [4.02, 11.44, 8.58], [2.95, 9.55, 8.82], [2.05, 11.95, 9.22], [1.01, 10.08, 9.33], [4.01, 9.24, 10.62], [4.02, 11.37, 10.75], [2.07, 9.75, 11.18], [2.08, 11.9, 11.33], [1.15, 11.05, 12.6], [4.01, 9.19, 12.76], [3.14, 11.57, 13.17], [2.08, 9.7, 13.34], [1.15, 8.86, 14.62], [1.18, 10.98, 14.7], [3.14, 9.38, 15.22], [3.15, 11.5, 15.32], [2.27, 10.67, 16.73], [1.2, 8.78, 16.81], [0.34, 11.17, 16.99], [3.22, 9.34, 17.44], [3.97, 13.64, 6.7], [4.04, 15.71, 6.88], [2.06, 14.11, 7.18], [1.01, 12.27, 7.15], [1.17, 15.44, 8.58], [4.03, 13.55, 8.82], [3.13, 15.95, 9.22], [2.09, 14.09, 9.33], [1.15, 13.25, 10.62], [1.17, 15.38, 10.75], [3.15, 13.76, 11.18], [3.15, 15.9, 11.33], [2.23, 15.06, 12.6], [1.15, 13.2, 12.76], [4.23, 15.58, 13.16], [3.17, 13.7, 13.32], [2.24, 12.86, 14.61], [2.29, 14.98, 14.69], [4.24, 13.37, 15.18], [4.27, 15.52, 15.29], [3.43, 14.68, 16.67], [2.29, 12.82, 16.76], [1.51, 15.33, 16.96], [0.37, 13.33, 17.47], [0.9, 8.21, 29.14], [0.96, 10.89, 29.14], [2.89, 9.55, 29.14], [2.95, 12.22, 29.14], [2.92, 10.89, 27.12], [2.86, 8.21, 27.12], [0.99, 12.22, 27.12], [0.93, 9.55, 27.12], [0.9, 8.21, 25.1], [0.96, 10.89, 25.1], [2.89, 9.55, 25.1], [2.95, 12.22, 25.1], [2.92, 10.89, 23.09], [2.86, 8.21, 23.09], [0.99, 12.22, 23.09], [0.93, 9.55, 23.09], [0.9, 8.21, 21.07], [0.96, 10.89, 21.07], [2.89, 9.55, 21.07], [2.95, 12.22, 21.07], [2.92, 10.89, 19.05], [2.86, 8.21, 19.05], [0.99, 12.22, 19.05], [0.93, 9.55, 19.05], [0.77, 2.87, 29.14], [0.83, 5.54, 29.14], [2.77, 4.21, 29.14], [2.83, 6.88, 29.14], [2.8, 5.54, 27.12], [2.74, 2.87, 27.12], [0.87, 6.88, 27.12], [0.8, 4.21, 27.12], [0.77, 2.87, 25.1], [0.83, 5.54, 25.1], [2.77, 4.21, 25.1], [2.83, 6.88, 25.1], [2.8, 5.54, 23.09], [2.74, 2.87, 23.09], [0.87, 6.88, 23.09], [0.8, 4.21, 23.09], [0.77, 2.87, 21.07], [0.83, 5.54, 21.07], [2.77, 4.21, 21.07], [2.83, 6.88, 21.07], [2.8, 5.54, 19.05], [2.74, 2.87, 19.05], [0.87, 6.88, 19.05], [0.8, 4.21, 19.05], [1.02, 13.56, 29.14], [0.71, 0.2, 29.14], [3.02, 14.89, 29.14], [2.71, 1.54, 29.14], [2.68, 0.2, 27.12], [2.99, 13.56, 27.12], [0.74, 1.54, 27.12], [1.05, 14.89, 27.12], [1.02, 13.56, 25.1], [0.71, 0.2, 25.1], [3.02, 14.89, 25.1], [2.71, 1.54, 25.1], [2.68, 0.2, 23.09], [2.99, 13.56, 23.09], [0.74, 1.54, 23.09], [1.05, 14.89, 23.09], [1.02, 13.56, 21.07], [0.71, 0.2, 21.07], [3.02, 14.89, 21.07], [2.71, 1.54, 21.07], [2.68, 0.2, 19.05], [2.99, 13.56, 19.05], [0.74, 1.54, 19.05], [1.05, 14.89, 19.05]], "relaxed_positions_A": [[0.74, 1.62, 6.7], [0.81, 3.68, 6.88], [2.76, 2.09, 7.18], [1.71, 0.25, 7.15], [1.87, 3.42, 8.58], [0.8, 1.53, 8.82], [3.83, 3.93, 9.22], [2.79, 2.07, 9.33], [1.86, 1.22, 10.62], [1.87, 3.36, 10.75], [3.85, 1.73, 11.18], [3.86, 3.88, 11.33], [2.93, 3.04, 12.6], [1.86, 1.18, 12.76], [0.98, 3.56, 13.16], [3.86, 1.69, 13.3], [2.93, 0.86, 14.59], [2.92, 3.0, 14.7], [1.0, 1.38, 15.08], [0.94, 3.49, 15.32], [3.88, 2.76, 17.49], [2.97, 0.93, 16.67], [1.96, 3.26, 17.02], [1.03, 1.39, 17.05], [1.81, 5.63, 6.7], [1.89, 7.69, 6.88], [3.84, 6.1, 7.18], [2.79, 4.25, 7.15], [2.95, 7.43, 8.58], [1.88, 5.54, 8.82], [0.97, 7.94, 9.22], [3.87, 6.08, 9.33], [2.93, 5.23, 10.62], [2.94, 7.37, 10.75], [1.0, 5.74, 11.18], [1.0, 7.89, 11.33], [4.01, 7.04, 12.6], [2.93, 5.18, 12.76], [2.07, 7.56, 13.16], [0.99, 5.69, 13.34], [3.96, 4.84, 14.62], [4.0, 6.99, 14.71], [2.03, 5.34, 15.18], [2.04, 7.51, 15.31], [1.07, 6.67, 16.59], [3.96, 4.78, 16.79], [3.09, 7.15, 17.01], [1.98, 5.35, 17.38], [2.89, 9.63, 6.7], [2.96, 11.7, 6.88], [0.98, 10.1, 7.18], [3.86, 8.26, 7.15], [4.02, 11.44, 8.58], [2.95, 9.55, 8.82], [2.05, 11.95, 9.22], [1.01, 10.08, 9.33], [4.01, 9.24, 10.62], [4.02, 11.37, 10.75], [2.07, 9.75, 11.18], [2.08, 11.9, 11.33], [1.15, 11.05, 12.6], [4.01, 9.19, 12.76], [3.15, 11.57, 13.17], [2.09, 9.7, 13.34], [1.17, 8.87, 14.62], [1.19, 11.01, 14.72], [3.18, 9.38, 15.23], [3.17, 11.53, 15.33], [2.32, 10.7, 16.71], [1.22, 8.79, 16.85], [0.39, 11.17, 17.01], [3.24, 9.35, 17.44], [3.97, 13.64, 6.7], [4.04, 15.71, 6.88], [2.06, 14.11, 7.18], [1.01, 12.27, 7.15], [1.17, 15.44, 8.58], [4.03, 13.55, 8.82], [3.13, 15.95, 9.22], [2.09, 14.09, 9.33], [1.15, 13.25, 10.62], [1.17, 15.38, 10.75], [3.15, 13.76, 11.18], [3.15, 15.9, 11.33], [2.23, 15.06, 12.6], [1.15, 13.2, 12.76], [4.23, 15.56, 13.19], [3.16, 13.72, 13.34], [2.24, 12.88, 14.62], [2.25, 15.01, 14.78], [4.23, 13.41, 15.2], [4.22, 15.54, 15.38], [3.33, 14.73, 16.8], [2.25, 12.84, 16.75], [1.4, 15.36, 17.14], [0.33, 13.33, 17.38], [0.94, 8.22, 29.16], [1.01, 10.89, 29.16], [2.94, 9.55, 29.16], [3.0, 12.22, 29.16], [2.97, 10.89, 27.14], [2.91, 8.22, 27.14], [1.04, 12.22, 27.14], [0.98, 9.55, 27.14], [0.94, 8.22, 25.12], [1.01, 10.89, 25.12], [2.94, 9.55, 25.12], [3.0, 12.22, 25.12], [2.97, 10.88, 23.1], [2.89, 8.22, 23.09], [1.03, 12.21, 23.13], [0.96, 9.54, 23.1], [0.93, 8.18, 21.05], [0.97, 10.9, 21.1], [2.91, 9.56, 21.08], [2.97, 12.22, 21.07], [2.83, 10.83, 18.93], [2.88, 8.26, 19.1], [0.97, 12.26, 19.11], [0.88, 9.55, 19.19], [0.82, 2.87, 29.16], [0.88, 5.55, 29.16], [2.82, 4.21, 29.16], [2.88, 6.88, 29.16], [2.85, 5.55, 27.14], [2.79, 2.87, 27.14], [0.91, 6.88, 27.14], [0.85, 4.21, 27.14], [0.82, 2.87, 25.12], [0.88, 5.55, 25.12], [2.82, 4.21, 25.12], [2.88, 6.88, 25.12], [2.85, 5.55, 23.12], [2.78, 2.88, 23.12], [0.91, 6.88, 23.1], [0.85, 4.22, 23.11], [0.84, 2.86, 21.13], [0.9, 5.57, 21.06], [2.84, 4.22, 21.16], [2.88, 6.87, 21.08], [2.92, 5.48, 19.12], [2.87, 2.88, 19.24], [0.96, 6.83, 18.83], [0.93, 4.17, 19.15], [1.07, 13.56, 29.16], [0.76, 0.2, 29.16], [3.06, 14.9, 29.16], [2.76, 1.54, 29.16], [2.72, 0.2, 27.14], [3.03, 13.56, 27.14], [0.79, 1.54, 27.14], [1.1, 14.9, 27.14], [1.07, 13.56, 25.12], [0.76, 0.2, 25.12], [3.06, 14.9, 25.12], [2.76, 1.54, 25.12], [2.73, 0.2, 23.12], [3.02, 13.56, 23.11], [0.79, 1.55, 23.14], [1.09, 14.89, 23.14], [1.05, 13.53, 21.16], [0.75, 0.23, 21.16], [3.05, 14.9, 21.11], [2.76, 1.53, 21.12], [2.75, 0.14, 19.02], [3.0, 13.63, 19.02], [0.84, 1.54, 19.06], [1.08, 14.89, 19.35]], "largest_force_eV_per_A": 0.066}, "notes_on_the_results": {"warnings": ["The crystals have begun to react or mix, and the values include that. These atoms have lost at least half of their shortest bonds to their own crystal, and are bonded to the other: 1 B of NiB (from B to Co)."]}, "run_times": ["structure search with the learned potential PET-MAD and D3 (168 atoms): 217 s on 16 vCPUs (AMD EPYC).", "r²SCAN+rVV10 relaxation of a slab in our DFT code, 4 runs (72 to 168 atoms): 130 to 4,143 s each on 16 vCPUs (AMD EPYC, Intel Xeon).", "r²SCAN+rVV10 single point of a slab in our DFT code (168 atoms): 535 s on 60 vCPUs (AMD EPYC).", "r²SCAN+rVV10 single point of a slab in our DFT code, 2 runs (72 to 96 atoms): 86 to 560 s each on 16 vCPUs (Intel Xeon).", "r²SCAN+rVV10 single point of a slab in our DFT code, with no result as it stopped with an error, 2 runs: 819 to 837 s each on 16 vCPUs (Intel Xeon)."]}